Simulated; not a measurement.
{"formula": "Fr3BrF2", "space_group": "Immm", "property": "band gap", "method": {"name": "HSE06, without phonons or spin–orbit coupling, but for the values that name the coupling", "program": "dft"}, "notes": ["The change that spin–orbit coupling makes to the gap is from HSE06 made self-consistent with it.", "Coordinates of k are in the reciprocal axes of the conventional cell.", "The remaining notes are on the crystal's structure and ground state.", "Nearly all the compounds of Fr from which the hull is built are copies of like elements' compounds, so a missing competing phase is likelier than usual."], "values": {"band_gap_eV": 5.17, "gap_type": "direct", "valence_top_at": "Γ", "conduction_bottom_at": "Γ", "least_direct_gap_eV": 5.17, "band_gap_with_spin_orbit_eV": 4.95, "gap_type_with_spin_orbit": "indirect, but nearly direct", "least_direct_gap_with_spin_orbit_eV": 4.96}, "structure": {"cell": {"a": 4.673, "b": 6.02, "c": 15.469}, "sites": [["Fr", "2a", 0, 0, 0], ["Fr", "4j", 0.5, 0, 0.3045], ["Br", "2c", 0.5, 0.5, 0], ["F", "4i", 0, 0, 0.1889]], "relaxed_in": "r²SCAN+rVV10", "starting_structure": "a guess, made by putting other elements into another crystal's structure, with its cell estimated from like compounds, by learned potentials and a fit to DFT's volumes"}, "ground_state": {"method": "r²SCAN+rVV10", "program": "dft", "energy_above_hull_meV_per_atom": 39, "band_gap_eV": 4.44, "band_gap_with_spin_orbit_eV": 4.26, "magnetic_order": "none"}, "notes_on_the_results": {"notes": ["The valence bands are as high at the zone-boundary point k = (0, 0, 1), to within 0.01 eV."], "on_the_method": {"known_error": "In our tests on ten ionic halides to which it gave 4 to 6 eV, HSE06 was 1.1 to 2.6 eV narrower than the measured band gap."}}, "run_times": {"this_property": ["HSE06 single point with band energies (6 atoms, 32 k-points, bands at 4 k-points): 18 s on 16 vCPUs (AMD EPYC).", "HSE06 single point (6 atoms, 32 k-points): 15 s on 16 vCPUs (Intel Xeon).", "HSE06+SOC single point (6 atoms, 32 k-points): 3.6 min on 32 vCPUs (Intel Xeon).", "Together these used 2.1 vCPU-hours."]}}